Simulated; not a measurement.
{"formula": "C8H5F", "space_group": "P2_1/c", "property": "orbital make-up of the electronic states", "method": {"name": "r²SCAN+rVV10, with Löwdin's projections of the states", "program": "our DFT code", "known_error": "In our tests on 61 crystals, our DFT code and VASP agreed within 0.05 eV on a centre and 1 point on a share nine times in ten, but another choice of orbitals often changes a share by 10 to 60% of itself, and typically moves a centre by 0.1 eV, or by 0.3 for an early metal's d and 0.7 for a metal's p."}, "notes": ["Our DFT code projects the states on free atoms' orbitals, made orthogonal by Löwdin's method, and our own script averages over energy, so counts and shares are approximate.", "A shell's centre is the mean energy of the middle 80% of its filled states, over all its element's atoms, and its marks are the means around their 10% and 90% points. Its count includes its share of the bonds, so a formally empty shell has one too.", "What a shell has below the lowest energy that is counted, as in the 2s bands of N, O and F, is left out, so its count can be short.", "Energies are from the valence-band top, and states are counted down to −12 eV. A shell may have gaps between its marks, so its centre is a mean and needn't be a level. Weight in a distant band can pull a mark far out, and the centre too.", "The shares of the highest filled and the lowest empty state are means over any states that are degenerate with them. Those within 0.3 eV can differ, since a flatter band nearby can outweigh that state.", "The rest of the states lies in shells that aren't named, such as most elements' outer s, or in no orbital, as between the atoms.", "The remaining notes are on the crystal's structure and ground state.", "In a crystal of molecules, the gap in r²SCAN+rVV10 was typically 35 to 45% narrower than by G₀W₀ in our tests."], "structure": {"cell": {"a": 7.047, "b": 6.509, "c": 12.879, "beta": 100.94}, "sites": [["C", "4e", 0.0057, 0.1445, 0.1646], ["C", "4e", 0.1221, 0.2278, 0.6501], ["C", "4e", 0.201, 0.6224, 0.1029], ["C", "4e", 0.26, 0.0781, 0.634], ["C", "4e", 0.3355, 0.7313, 0.5873], ["C", "4e", 0.4076, 0.0166, 0.366], ["C", "4e", 0.457, 0.1291, 0.6491], ["C", "4e", 0.4722, 0.2118, 0.3967], ["H", "4e", 0.0492, 0.6626, 0.0905], ["H", "4e", 0.0954, 0.5297, 0.323], ["H", "4e", 0.2554, 0.521, 0.8551], ["H", "4e", 0.292, 0.5765, 0.5629], ["H", "4e", 0.503, 0.216, 0.1723], ["F", "4e", 0.3406, 0.1455, 0.9121]], "relaxed_in": "r²SCAN+rVV10", "starting_structure": "a measured one from the Crystallography Open Database"}, "values": {"filled_shells": {"C 2p": {"electrons_per_atom": 2.8, "centre_eV": -4.39, "lower_mark_eV": -9.3, "upper_mark_eV": -0.7}, "H 1s": {"electrons_per_atom": 0.7, "centre_eV": -6.17, "lower_mark_eV": -9.7, "upper_mark_eV": -3.3}, "F 2p": {"electrons_per_atom": 5.3, "centre_eV": -5.92, "lower_mark_eV": -9.2, "upper_mark_eV": -3.2}}, "shares_within_0.3_eV_of_the_valence_band_top_percent": {"C 2p": 94, "F 2p": 6, "the rest": 1}, "shares_within_0.3_eV_of_the_conduction_band_bottom_percent": {"C 2p": 93, "F 2p": 2, "the rest": 5}, "shares_of_the_highest_filled_state_percent": {"C 2p": 96, "F 2p": 3, "the rest": 1}, "shares_of_the_lowest_empty_state_percent": {"C 2p": 91, "F 2p": 2, "H 1s": 1, "the rest": 6}}, "ground_state": {"method": "r²SCAN+rVV10", "program": "our DFT code", "energy_above_hull_meV_per_atom": 350, "magnetic_order": "none"}, "notes_on_the_results": {"notes": ["The remaining notes are on the crystal's structure and ground state.", "Its volume ends 5% smaller than in the measured structure from which it began. The calculation leaves out thermal and zero-point expansion."]}, "run_times": {"this_property": ["Our DFT code, r²SCAN+rVV10 single point with density of states (56 atoms, 48 k-points, 360-point k-mesh for the density of states): 1.8 min on 16 vCPUs (Intel Xeon)."]}}